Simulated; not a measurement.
{"formula": "La2O2(SO4)", "space_group": "C2/c", "property": "sound speeds, the Debye temperature, and rough estimates of the thermal conductivity", "method": {"name": "Christoffel's equation for sound, starting from the crystal as relaxed in PBE+D3", "program": "dft", "run_in": "PBE+D3", "by_quantity": ["Debye temperature, longitudinal speed of sound, transverse speed of sound: PBE+D3, from the elastic constants"], "in_general": "The elastic constants, from strained cells in the ground state's own method, give the speeds and the Debye temperature. Cahill's model gives the conductivity of a glass, and Slack's formula a rough one for the crystal, with no scattering calculated and the anharmonicity guessed from Poisson's ratio. In our test on 51 measured crystals, with r²SCAN's elastic constants, Slack's was typically off by a factor of 2.6, either way. The ground state's own program gives the stresses. Our own scripts fit the elastic constants to them, and apply the published formulas."}, "values": {"longitudinal_sound_speed_of_a_polycrystal_in_km/s": 5.43, "shear_sound_speed_of_a_polycrystal_in_km/s": 2.72, "Debye_mean_of_the_sound_speeds_in_km/s": 3.04, "highest_sound_speed_in_any_direction_in_km/s": 5.71, "lowest_sound_speed_in_any_direction_in_km/s": 2.36, "acoustic_impedance_of_a_polycrystal_in_MRayl": 29.6, "Debye_temperature_from_the_elastic_constants_in_K": 378, "least_lattice_thermal_conductivity_at_300_K_by_Cahill's_model_in_W/(m_K)": 0.93, "lattice_thermal_conductivity_at_300_K_by_Slack's_formula_in_W/(m_K)": 2.2}, "structure": {"cell": {"a": 14.376, "b": 4.288, "c": 8.388, "beta": 107.1}, "sites": [["La", "8f", 0.1675, 0.0057, 0.0837], ["S", "4e", 0, 0.4424, 0.25], ["O", "8f", 0.0009, 0.2374, 0.3954], ["O", "8f", 0.0898, 0.3642, 0.7937], ["O", "8f", 0.2472, 0.4866, 0.6236]], "relaxed_in": "PBE+D3", "starting_structure": "a calculated one from the Materials Project"}, "notes_on_the_results": {"notes": ["Sound, from the elastic constants by the DFT code's PBE+D3: in a polycrystal 5.43 km/s lengthwise and 2.72 in shear, from a bulk modulus of 107 GPa, a shear modulus of 40.4 GPa and a density of 5.45 g/cm³. Its acoustic impedance is 29.6 MRayl.", "The three waves' speeds in km/s are 5.34, 2.71 and 2.41 along a; 5.41, 3.36 and 2.36 along b; 5.39, 3.36 and 2.87 along c. Over all directions they range from 2.36 to 5.71.", "Debye temperature: 378 K, from a mean speed of 3.04 km/s, which is over the single crystal's directions and weights the slowest waves most.", "Cahill's model gives 0.93 W/(m K) at 300 K for the conductivity that its lattice would have as a glass, which is roughly the least that it could have.", "Slack's formula gives 2.2 W/(m K) at 300 K, for 18 atoms in the primitive cell and a Grüneisen parameter of 1.99, which is only guessed from Poisson's ratio, 0.33. No scattering of phonons was calculated."]}, "run_times": {"this_calculation": ["PBE+D3 relaxation in a fixed cell for the elastic constants, 9 runs (18 atoms, 80 k-points): from 7 s (2 steps) to 15 s (6 steps) on 16 vCPUs, summing to 98 s."]}}